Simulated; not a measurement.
{"formula": "CsTlNbCl6", "space_group": "C2/c", "property": "refractive index and optical absorption", "method": {"name": "r²SCAN+rVV10 by independent particles, moved to HSE06's gap, without excitons, local fields, phonons or spin–orbit coupling", "program": "dft", "known_error": "We have no test on magnets, and in our tests on 54 other crystals with direct gaps over 1.2 eV, it missed the refractive index measured below the gap by 3% on average."}, "notes": ["Spin–orbit coupling, which is left out, may change the gap and this spectrum.", "The onsets share the error of HSE06's gap. In our one test on a magnet of a 4d or 5d metal HSE06's gap was about 2 eV wider than the measured one, and in 44 magnetic insulators of 3d metals it missed by 0.7 eV on average.", "Coordinates of k are in the reciprocal axes of the conventional cell.", "The remaining notes are on the crystal's structure and ground state.", "Without a U, the gap in r²SCAN+rVV10 of a compound with moments on an open d shell can be several times too narrow.", "r²SCAN+rVV10 can choose the wrong magnetic order, or give one to a crystal that really has none."], "caution": "Some of these results are doubtful; see the notes after them.", "structure": {"cell": {"a": 8.329, "b": 10.824, "c": 13.104, "beta": 95.51}, "sites": [["Cs", "4a", 0, 0, 0], ["Tl", "4e", 0, 0.2647, 0.25], ["Nb", "4e", 0, 0.657, 0.25], ["Cl", "8f", 0.1561, 0.4955, 0.342], ["Cl", "8f", 0.1731, 0.3357, 0.6137], ["Cl", "8f", 0.1743, 0.1902, 0.8426]], "relaxed_in": "r²SCAN+rVV10", "starting_structure": "a calculated one from the Alexandria database"}, "values": {"refractive_index_at_long_wavelengths": 1.87, "electronic_permittivity": 3.48, "refractive_index_at_589_nm": 1.84, "refractive_index_at_589_nm_by_polarisation": {"at 40° from c": 1.82, "along b": 1.82, "at 34° from a": 1.88}, "birefringence_at_long_wavelengths": 0.112, "birefringence_at_589_nm": 0.058, "abbe_number": null, "onset_of_direct_absorption_at_1_per_μm_eV": 1.66, "onset_above_band_gap_eV": 0.1, "onset_of_direct_absorption_at_10_per_μm_eV": 4.16, "direct_absorption_at_589_nm_per_μm": 0, "efficiency_of_an_ideal_solar_cell_0.5_μm_thick_by_direct_absorption_percent": 8.9}, "ground_state": {"method": "r²SCAN+rVV10", "program": "dft", "energy_above_hull_meV_per_atom": 93, "magnetic_order": "ferromagnetic", "kind_of_order_is_decided_in_this_method": false}, "notes_on_the_results": {"notes": ["Every transition is moved up by 1.11 eV, which makes the least direct gap 1.64 eV, as in HSE06. The band gap in HSE06 is 1.56 eV, and without phonons nothing is absorbed between the two.", "The transition across r²SCAN+rVV10's least direct gap, at the zone-boundary point k = (0, 1, 0), is forbidden or nearly so: its Kane energy 2|p|²/m is under 0.01 eV. No transition at that point up to 3.0 eV higher has a mean Kane energy of 1 eV.", "The polarisations' onsets lie close together: their spread, from where one reaches 1 per μm to where all do, is 0.03 eV.", "Up to 9 eV, the mean ε₂, smoothed by 0.1 eV, has peaks of 0.81 at 1.8 eV, 2.9 at 5.2 eV and 4.8 at 7.9 eV.", "The mean index rises by 0.2339 from 656 to 486 nm, for an Abbe number of 3.6, which doesn't count, since the crystal absorbs at or near those wavelengths.", "Sunlight (AM1.5G) offers 27.0 mA/cm² above the band gap of 1.56 eV, of which a film 500 nm thick on a mirror, with no reflection at its front, absorbs 7.9 by direct transitions. With only the radiative loss of a perfect absorber with that gap, a film's efficiency would be 8.9%. That is as uncertain as the absorption near the edge.", "The shift exceeds the gap that it corrects, so the strength of the absorption near the edge is uncertain. Where that absorption is strong, the index is uncertain too, even at long wavelengths. In a magnet one shift for all transitions is crude, and those within an ion's own shell, which colour many such crystals, are missing. With Tl, spin–orbit coupling could lower the edge by anything from almost nothing to about 1.2 eV, and no value from this spectrum is corrected for that. If p, d or f levels of Tl form a band edge, spin–orbit coupling mixes them, which can brighten a weak or forbidden transition, though not one that parity forbids.", "The remaining notes are on the crystal's structure and ground state.", "The crystal's relaxation moved far from the starting structure.", "The crystal's relaxation began in space group P-31c with 18 atoms in the primitive cell, and didn't keep that symmetry.", "The magnetic order is undecided, since the lowest states are too close to rank with confidence.", "The gap depends on the order: in r²SCAN+rVV10 and on the same k-points, another state, with opposed spins and no net moment, has a gap that is 0.05 eV wider."]}, "run_times": {"this_property": ["HSE06 single point with band energies (18 atoms, 16 k-points, bands at 6 k-points, spin-polarised): 2.4 min on 16 vCPUs (Intel Xeon).", "r²SCAN+rVV10 single point with independent-particle optics (18 atoms, 72 k-points, 36-point k-mesh for the optics, 190 bands, k·p interpolation between the k-points, spin-polarised): 34 s on 16 vCPUs (AMD EPYC).", "r²SCAN+rVV10 single point with independent-particle optics (18 atoms, 72 k-points, 1 k-point for the optics, 40 empty bands, spin-polarised): 33 s on 16 vCPUs (AMD EPYC).", "Together these used 56 vCPU-minutes."]}}